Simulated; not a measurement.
{"formula": "K2FeP2O7", "space_group": "P-42_1m", "property": "electronic permittivity and Born charges", "method": {"name": "HSE06 perturbation theory, with the ions held, on the structure from r²SCAN+U (U = 2.5 eV on Fe), in its magnetic order", "program": "dft", "known_error": "In our tests of HSE06 on 15 magnetic insulators, beside four in which it gave no value or didn't finish, the electronic permittivity was typically 6% from the measured one, and no crystal's mean error was much over 10%, except in two compounds of Eu, whose values were 20 and 51% too high."}, "notes": ["The indices and the reflectance, at normal incidence, hold well below the gap and above the vibrations, and the polarisability is by Clausius and Mossotti's relation. A single permittivity is a mean over directions, and the single index and the reflectance follow from the mean electronic permittivity. The principal indices are listed lowest first, and the birefringence is their spread.", "Tensors have x along a and y in the plane of a and b, and a Born tensor is that of the atom at its site's listed position, with a row for each direction of the field. An element's sites are numbered in the structure's order.", "The structure's stability wasn't tested in HSE06.", "The remaining notes are on the crystal's structure and ground state.", "In our tests on oxides, the gap in r²SCAN with a U missed measured ones by 0.5 eV on average, and was about as often too wide as too narrow.", "r²SCAN+U can choose the wrong magnetic order, or give one to a crystal that really has none."], "caution": "The crystal's structure or ground state is in some doubt; see the notes after the results.", "structure": {"cell": {"a": 8.118, "c": 5.511}, "sites": [["K", "4e", 0.1656, 0.6656, 0.4897], ["Fe", "2a", 0, 0, 0], ["P", "4e", 0.3665, 0.8665, 0.0389], ["O", "2c", 0, 0.5, 0.863], ["O", "4e", 0.3643, 0.8643, 0.7675], ["O", "8f", 0.0763, 0.2068, 0.8385]], "relaxed_in": "r²SCAN+U (U = 2.5 eV on Fe)", "starting_structure": "a measured one from the Crystallography Open Database"}, "values": {"electronic_permittivity": 2.36, "refractive_index": 1.54, "principal_refractive_indices": [1.503, 1.553, 1.553], "birefringence": 0.05, "reflectance_below_the_gap": 0.045, "electronic_polarisability_Å3_per_formula_unit": 13.5, "electronic_permittivity_tensor": [[2.41, 0, 0], [0, 2.41, 0], [0, 0, 2.26]], "born_charges_e": [{"site": "K", "mean": 1.2, "tensor": [[1.11, 0.11, -0.02], [0.11, 1.11, -0.02], [0, 0, 1.39]]}, {"site": "Fe", "mean": 2.18, "tensor": [[2.66, -0.04, 0], [0.04, 2.66, 0], [0, 0, 1.22]]}, {"site": "P", "mean": 3.34, "tensor": [[3.64, 0.08, 0.01], [0.08, 3.64, 0.01], [-0.02, -0.02, 2.73]]}, {"site": "O1", "mean": -1.87, "tensor": [[-2.25, 1.26, 0], [1.26, -2.25, 0], [0, 0, -1.1]]}, {"site": "O2", "mean": -1.4, "tensor": [[-1.2, -0.02, -0.05], [-0.02, -1.2, -0.05], [0.01, 0.01, -1.8]]}, {"site": "O3", "mean": -1.65, "tensor": [[-1.33, -0.4, -0.03], [-0.48, -2.42, -0.23], [-0.01, -0.07, -1.2]]}]}, "ground_state": {"method": "r²SCAN+U", "program": "dft", "energy_above_hull_meV_per_atom": 0, "magnetic_order": "antiferromagnetic"}, "notes_on_the_results": {"notes": ["The remaining notes are on the crystal's structure and ground state.", "Learned potentials relaxed some other structures of this formula and put them higher, and DFT didn't calculate them, so one may still be lower."]}, "run_times": {"this_property": ["HSE06 single point (24 atoms, 8 k-points, spin-polarised): 1.8 min on 16 vCPUs (Intel Xeon).", "HSE06 DFPT permittivity and Born charges with their ground state (24 atoms, 8 k-points, further k-points of its own for the field's response, spin-polarised): 3.4 min on 32 vCPUs (Intel Xeon).", "Together these used 2.3 vCPU-hours."]}}